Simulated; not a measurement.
{"formula": "TiSn3O8", "space_group": "Immm", "property": "point defect", "of": {"defect": "Al on Ti's site"}, "method": {"name": "DD-RSH-CAM supercell at one k-point, with the atoms relaxed from where r²SCAN left them after a search in PBEsol, and corrected for its size, with r²SCAN's changes of energy in a larger supercell of 252 atoms", "program": "VASP 6.6.1, with our DFT code for the band gap and the permittivities, and pydefect 0.10.1 for the correction", "known_error": "Four deep acceptors' levels were 0.4 to 1.2 eV deeper than measured; those tests had no larger supercell and no relaxation in the hybrid."}, "notes": ["Charges from +1 to −1 were calculated, in a supercell of 96 atoms whose images lie 11.3 Å apart. There, at one mean-value k-point, away from Γ, VASP relaxed twelve defect structures with PBEsol, and then, with r²SCAN, the best at each charge that the defect held. A relaxation stops, often at its first step in the second functional, once it is predicted to gain under 4 meV more in the first or 8 meV in the second, and that gain is counted. One that runs out of steps may have up to 50 meV left. The size correction (after Kumagai and Oba) uses a static permittivity of 19 to 23 by axis.", "This Al has no valence electron left to give once the defect's charge is −1, so at +1 the further holes are on the host's atoms, some of which may have formed a new bond. Only the nearest neighbours are listed, so longer bonds may be left out.", "The remaining notes are on the crystal's structure and ground state.", "The gap in r²SCAN is typically 20 to 30% too narrow, by our tests."], "caution": "Some of these results are doubtful; see the notes after them.", "values": {"host_band_gap_eV": 4.91, "stable_charges": [1, 0, -1], "further_charges_may_be_stable": true, "transition_levels": [{"charges": "+1/0", "above_valence_band_eV": 1.05, "below_conduction_band_eV": 3.87}, {"charges": "0/-1", "above_valence_band_eV": 1.63, "below_conduction_band_eV": 3.28}], "capture_of_a_carrier": {"charge_before": 0, "captures": "electron", "zero_phonon_line_eV": 3.28, "relaxation_energy_eV": 1.46, "mean_phonon_energy_meV": 53, "huang_rhys_factor": 27.3, "classical_barrier_to_nonradiative_capture_eV": 0.57, "emission_peak_if_radiative_eV": 1.82, "emission_width_at_300_K_eV": 0.75}}, "structure": {"cell": {"a": 6.291, "b": 6.669, "c": 6.681}, "sites": [["Ti", "2a", 0, 0, 0], ["Sn", "2b", 0, 0.5, 0.5], ["Sn", "4f", 0.2492, 0.5, 0], ["O", "4g", 0, 0.2997, 0], ["O", "4h", 0, 0.1964, 0.5], ["O", "8m", 0.2392, 0, 0.1906]], "relaxed_in": "r²SCAN", "starting_structure": "an ordered model of a disordered alloy, made by putting other elements into a structure from the Materials Project or the Crystallography Open Database and relaxing it with the learned potential PET-OMat"}, "ground_state": {"method": "r²SCAN", "program": "our DFT code", "energy_above_hull_meV_per_atom": 28, "magnetic_order": "none"}, "notes_on_the_results": {"notes": ["VASP then relaxed the perfect cell and four of the defect's structures in DD-RSH-CAM, on the same lattice. The perfect cell's atoms moved by up to 0.01 Å, which gained 0.03 eV, and the defect's structures were given the same moves beforehand. The valence-band top is the perfect cell's highest level, moved by r²SCAN's step from its k-point to the true top. The gap of 4.91 eV is DD-RSH-CAM's by our DFT code on r²SCAN's structure, plus the 0.02 eV by which relaxing widened it at the cell's k-point. These values leave out spin–orbit coupling, which hardly changes the ground state's gap. DD-RSH-CAM's share of exact exchange falls from 100% at short range to 22% at long range, which is the inverse of the crystal's electronic permittivity, and is half way between at 0.3 Å. Where a band edge is made of d levels whose shell isn't full, DD-RSH-CAM's gap can be far too wide: by 1 to 3 eV in the monoxides from MnO to NiO (Liu et al., 2020, J. Phys.: Condens. Matter 32, 015502). In our tests it is 0.7 eV too wide in TiO₂, whose shell is empty, and in LiCoO₂, whose cobalt has no moment, it is 6.5 eV where HSE06 gives 4.2.", "With r²SCAN, VASP also relaxed the states that are stable or nearly so in a larger supercell, of 252 atoms whose images lie 14.8 Å apart, and corrected them likewise. That changed their energies by −0.01 eV at +1, +0.03 eV at 0 and −0.01 eV at −1. DD-RSH-CAM wasn't run in that cell, and its energies at those charges are given the same changes.", "As the Fermi level rises through the gap, the defect's charge goes from +1 to 0, then −1. (+1/0) lies 1.05 eV above the valence-band top and 3.87 eV below the conduction-band bottom. (0/−1) lies 1.63 eV above the valence-band top and 3.28 eV below the conduction-band bottom.", "Counting from the valence-band top, the study from r²SCAN's energies, in HSE06's gap of 3.8 eV, has (0/−1) at 0.78 eV. That puts (0/−1) 2.99 eV below HSE06's conduction-band bottom. That study's energy at a charge of 0 isn't plain r²SCAN's, whose self-interaction tends to spread a carrier. The trapped hole's energy is taken from its orbital, as calculated in the same structure without that carrier.", "At a charge of −1, it has 6 O at 1.95 to 1.99 Å, where Ti had 6 O at 1.97 to 2.01 Å. At a charge of 0, with one unpaired electron and 87% of the atoms' spin on one O, it has 6 O at 1.86 to 2.06 Å, where Ti had 6 O at 1.97 to 2.01 Å. At a charge of +1, it has 6 O at 1.82 to 2.03 Å, where Ti had 6 O at 1.97 to 2.01 Å, and lies 0.3 Å off the site, and one O atom has moved 1.0 Å off its site.", "The defect's own relaxation in DD-RSH-CAM gained 0.11 eV at +1, 0.07 eV at 0 and 0.02 eV at −1. With self-interaction taken out, the study in r²SCAN traps a hole 0.78 eV from the valence-band top, at a charge of 0. Methods can differ by half an eV or more on such a carrier, even on one structure.", "At a charge of 0 the defect can capture an electron from the conduction-band bottom, which frees 3.28 eV. The atoms then move, by 3.1 amu^½ Å in mass-weighted distance, and give 1.46 eV to phonons, so the emission peaks at 1.82 eV. Of that relaxation, 0.31 eV is the correction for the cell's size, mostly for the ions' polarisation beyond it. The motion and its forces are only those within the cell. By the forces that set off that motion, the phonons' mean energy is 53 meV, and so the Huang–Rhys factor is 27. That makes the band 0.66 eV wide at half its height in the cold, and 0.75 eV at 300 K. The two states' parabolas cross 0.57 eV up, which is the classical barrier to capture without light. Any error in DD-RSH-CAM's gap passes into these energies. Stiff modes rule the phonons' mean energy, so the Huang–Rhys factor is a lower bound. This hybrid's light wasn't checked against measurement.", "No starting structure put a second hole into the first one's distortion, so a state with two may lie lower than any here, which would deepen its level or add one.", "In the study in r²SCAN, the last hole at a charge of +1 is bound hardly more deeply, if at all, than one that traps itself in the perfect crystal, which gains 0.26 eV with its self-interaction avoided. So it may belong or pass to the host, and that charge may not be stable."]}, "run_times": {"this_property": ["Our DFT code, r²SCAN DFPT permittivity and Born charges with their ground state (12 atoms, 108 k-points, further k-points of its own for the field's response): 11 s on 16 vCPUs (AMD EPYC).", "Our DFT code, RPA@r²SCAN dielectric matrix at one q-point with its ground state (12 atoms, 4 k-points, 1,258 empty bands, 150 eV screening cutoff): 16 s on 16 vCPUs (AMD EPYC).", "Our DFT code, DD-RSH-CAM single point (12 atoms, 4×4×4 k-mesh): 15 s on 16 vCPUs (AMD EPYC).", "Our DFT code, DD-RSH-CAM's screened stand-in single point with band energies (12 atoms, 4×4×4 k-mesh, bands at 1 k-point): 26 s on 16 vCPUs (AMD EPYC).", "Our DFT code, r²SCAN single point (12 atoms, 4×4×4 k-mesh): 6 s on 4 vCPUs (Intel Xeon Platinum 8375C).", "Our DFT code, HSE06 single point with band energies (12 atoms, 4×4×4 k-mesh, bands at 1 k-point): 25 s on 16 vCPUs (Intel Xeon).", "Our DFT code, r²SCAN single point with band energies (12 atoms, 5×5×5 k-mesh, bands at 4 k-points): 8 s on 4 vCPUs (Intel Xeon 6975P-C).", "Our DFT code, r²SCAN DFPT Γ-point phonons, permittivity and Born charges with their ground state (12 atoms, 108 k-points, further k-points of its own for the field's response): 29 s on 16 vCPUs (Intel Xeon).", "pydefect, finite-size charge corrections, 24 runs: 2 to 3 s each on 4 vCPUs, summing to 54 s.", "Its runs, timed or not, include those on the perfect crystal, and the semilocal search for the defect's structures."]}}